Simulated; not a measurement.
{"formula": "K4SnSb2F14", "space_group": "P-1", "property": "dielectric response", "method": {"name": "r²SCAN perturbation theory, at 0 K", "program": "dft", "known_error": "In our tests against measurements, in r²SCAN, electronic permittivities of main-group and closed-shell compounds were typically 4% too high (65 crystals), and static ones under 20 were 4% off (85, mostly measured at room temperature)."}, "notes": ["The indices and the reflectance, at normal incidence, hold well below the gap and above the vibrations, and the polarisability is by Clausius and Mossotti's relation. A single permittivity is a mean over directions, and the single index and the reflectance follow from the mean electronic permittivity. The principal indices are listed lowest first, and the birefringence is their spread.", "Tensors have x along a and y in the plane of a and b, and a Born tensor is that of the atom at its site's listed position, with a row for each direction of the field. An element's sites are numbered in the structure's order.", "The listed frequencies are harmonic, at Γ and transverse, with each degenerate set given once. Stability away from Γ wasn't calculated.", "The values leave out spin–orbit coupling.", "The remaining notes are on the crystal's structure and ground state.", "The gap of a halide in r²SCAN is typically 25 to 35% too narrow, by our tests."], "structure": {"cell": {"a": 6.728, "b": 7.431, "c": 7.586, "alpha": 92.57, "beta": 91.72, "gamma": 115.79}, "sites": [["K", "2i", 0.1481, 0.2665, 0.5855], ["K", "2i", 0.2844, 0.5519, 0.1434], ["Sn", "1a", 0, 0, 0], ["Sb", "2i", 0.3965, 0.8136, 0.6892], ["F", "2i", 0.061, 0.7697, 0.0546], ["F", "2i", 0.0803, 0.623, 0.6716], ["F", "2i", 0.1481, 0.1381, 0.2293], ["F", "2i", 0.2772, 0.9377, 0.4948], ["F", "2i", 0.2803, 0.1272, 0.8801], ["F", "2i", 0.4027, 0.5719, 0.8134], ["F", "2i", 0.4304, 0.662, 0.484]], "relaxed_in": "r²SCAN", "starting_structure": "a measured one from the Crystallography Open Database"}, "values": {"static_permittivity": 7.49, "electronic_permittivity": 2.24, "ionic_permittivity": 5.25, "refractive_index": 1.5, "principal_refractive_indices": [1.47, 1.499, 1.519], "birefringence": 0.049, "reflectance_below_the_gap": 0.04, "electronic_polarisability_Å3_per_formula_unit": 23.8, "static_permittivity_tensor": [[7.28, -0.78, -0.43], [-0.78, 7.95, -0.9], [-0.43, -0.9, 7.25]], "electronic_permittivity_tensor": [[2.25, -0.01, 0], [-0.01, 2.23, -0.07], [0, -0.07, 2.24]], "born_charges_e": [{"site": "K1", "mean": 1.21, "tensor": [[1.25, 0.01, 0.05], [0, 1.22, 0.07], [0.03, 0.01, 1.16]]}, {"site": "K2", "mean": 1.26, "tensor": [[1.24, 0.02, -0.04], [0.01, 1.27, -0.06], [0.01, -0.03, 1.26]]}, {"site": "Sn", "mean": 3.64, "tensor": [[3.78, 0.11, 0.14], [-0.05, 3.36, 0.05], [-0.09, 0.07, 3.77]]}, {"site": "Sb", "mean": 3.32, "tensor": [[3.17, -0.23, 0.23], [-0.23, 3.59, -0.66], [0.31, -0.71, 3.2]]}, {"site": "F1", "mean": -1.03, "tensor": [[-1.06, 0.27, -0.06], [0.26, -1.15, 0.09], [-0.02, 0.08, -0.89]]}, {"site": "F2", "mean": -1.03, "tensor": [[-1.32, -0.64, -0.14], [-0.48, -1.17, -0.09], [0.03, 0.07, -0.61]]}, {"site": "F3", "mean": -1.07, "tensor": [[-1.12, -0.09, -0.25], [-0.09, -0.83, -0.2], [-0.21, -0.22, -1.26]]}, {"site": "F4", "mean": -1.24, "tensor": [[-1.13, 0, -0.31], [0.13, -1.11, 0.76], [-0.36, 0.55, -1.47]]}, {"site": "F5", "mean": -1.06, "tensor": [[-1.25, -0.11, 0.26], [-0.07, -0.93, 0.06], [0.27, 0.06, -1.01]]}, {"site": "F6", "mean": -1.16, "tensor": [[-0.87, 0.46, -0.22], [0.38, -1.64, 0.35], [-0.28, 0.54, -0.96]]}, {"site": "F7", "mean": -1.02, "tensor": [[-0.8, 0.25, 0.42], [0.13, -0.95, -0.35], [0.26, -0.39, -1.31]]}], "infrared_active_frequencies_cm-1": [52, 55, 68, 82, 100, 110, 112, 122, 129, 138, 155, 161, 170, 172, 175, 200, 223, 237, 243, 255, 265, 275, 313, 355, 403, 498, 529, 532, 537, 557], "permittivity_that_each_adds": [0.35, 0.26, 0.45, 0.44, 0.04, 0.18, 0.42, 0.7, 0.21, 0.25, 0.08, 0.08, 0.02, 0.04, 0.02, 0.43, 0.08, 0.26, 0.17, 0.06, 0.09, 0.02, 0.05, 0.29, 0.0, 0.1, 0.08, 0.07, 0.02, 0.02], "other_optical_frequencies_cm-1": [56, 68, 71, 76, 88, 92, 97, 107, 118, 124, 131, 148, 156, 163, 180, 187, 220, 231, 240, 246, 275, 300, 312, 375, 406, 455, 459, 502, 553, 557], "highest_polar_longitudinal_frequency_cm-1": 582}, "ground_state": {"method": "r²SCAN", "program": "dft", "energy_above_hull_meV_per_atom": 0, "magnetic_order": "none"}, "notes_on_the_results": {"notes": ["Of the 5.25 that the ions add to the mean permittivity, 0.70 comes from the vibration at 122 cm⁻¹ (kinetic energy 52% K and 41% F), 0.45 from that at 68 cm⁻¹ (35% F, 29% Sn and 26% Sb) and 0.44 from that at 82 cm⁻¹ (31% F, 31% K, 23% Sn and 15% Sb). The lowest vibration that adds 0.1 or more is at 52 cm⁻¹ (48% F, 22% Sn, 16% Sb and 14% K), and adds 0.35. The polar vibrations' mean frequency, weighted by what each adds and taken over inverse squares, is 99 cm⁻¹.", "The lowest optical vibration's kinetic energy is 48% F, 22% Sn, 16% Sb and 14% K, and the highest one's 94% F.", "The structure's symmetry forbids piezoelectricity."]}, "run_times": {"this_property": ["r²SCAN DFPT Γ-point phonons, permittivity and Born charges with their ground state (21 atoms, 36 k-points, further k-points of its own for the field's response): 71 s on 16 vCPUs (Intel Xeon)."]}}